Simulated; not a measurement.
{"formula": "In3PO4", "space_group": "P6_3", "property": "point defect", "of": {"defect": "Cd on In's site"}, "method": {"name": "HSE06 supercell at one k-point, with the atoms held where r²SCAN left them after a search in PBEsol, and corrected for its size", "program": "VASP 6.6.1, with our DFT code for the band gap and the permittivities, our DFT code for the step to the valence-band top, and pydefect 0.10.1 for the correction", "known_error": "Twenty donors' levels were 0.13 eV from measured ones on average, but the eight deeper than 0.1 eV were 0.3 off and the worst 1.2. Any check of this hybrid's levels against measurement, here or in the notes, used r²SCAN's step from the supercell's highest filled level to the valence-band top. None was repeated with the hybrid's own step, which is used here. That step is calculated in our DFT code, and is taken to be the same in VASP."}, "notes": ["Charges from +1 to −1 were calculated, in a supercell of 48 atoms whose images lie 9.6 Å apart. There, at one mean-value k-point, away from Γ, VASP relaxed twelve defect structures with PBEsol, and then, with r²SCAN, the best at each charge that the defect held. A relaxation stops, often at its first step in the second functional, once it is predicted to gain under 4 meV more in the first or 8 meV in the second, and that gain is counted. One that runs out of steps may have up to 50 meV left. The size correction (after Kumagai and Oba) uses a static permittivity of 19.4 to 19.8 by axis.", "Only the nearest neighbours are listed, so longer bonds may be left out.", "The remaining notes are on the crystal's structure and ground state.", "The gap of an oxide of Zn, Cd, In or tetravalent Sn in r²SCAN is often half the real one."], "caution": "Some of these results are doubtful; see the notes after them.", "values": {"host_band_gap_eV": 1.18, "stable_charges": [0, -1], "further_charges_may_be_stable": true, "transition_levels": [{"charges": "0/-1", "above_valence_band_eV": null, "below_conduction_band_eV": null}]}, "structure": {"cell": {"a": 8.324, "c": 4.835}, "sites": [["In", "6c", 0.0871, 0.351, 0], ["P", "2b", "1/3", "2/3", 0.5107], ["O", "2b", "1/3", "2/3", 0.1896], ["O", "6c", 0.1319, 0.5513, 0.6177]], "relaxed_in": "r²SCAN", "starting_structure": "a calculated one, made by putting other elements into a structure from the Materials Project or the Crystallography Open Database and relaxing it with the learned potential PET-OMat"}, "ground_state": {"method": "r²SCAN", "program": "our DFT code", "energy_above_hull_meV_per_atom": 51, "magnetic_order": "none"}, "notes_on_the_results": {"notes": ["VASP then ran HSE06 on three of the defect's structures and on the perfect cell, with the atoms held. Those are the states that were stable in r²SCAN or might become so, and the hybrid hasn't tested any other charge. The valence-band top is the perfect cell's highest level, moved by HSE06's own step from its k-point to the true top, and the gap of 1.2 eV is HSE06's by our DFT code. The step from the perfect cell's highest filled level to the valence-band top is 0.30 eV, by two HSE06 runs in our DFT code on r²SCAN's structures: the perfect supercell at its one k-point, and the crystal's own cell on a k-mesh. Having only one k-point shifts that level, usually downwards through the exact exchange, and counting the step from it cancels that error.", "A carrier is widely spread in the hybrid. In so small a cell its exchange with itself and the size correction then make its level too deep, so that isn't settled. In our tests such acceptors came out 0.15 to 0.35 eV deeper than measured.", "A charge of +1 isn't counted, since its last carriers are probably the band's own, which only so small a cell holds near the defect.", "As the Fermi level rises through the gap, the defect's charge seems to go from +1 to 0, then −1. (+1/0) isn't settled, and came out 0.09 eV above the valence-band top and 1.09 eV below the conduction-band bottom. (0/−1) isn't settled, and came out 0.27 eV above the valence-band top and 0.92 eV below the conduction-band bottom.", "Counting from the valence-band top, the study from r²SCAN's energies, in the same gap, has (0/−1) at 0.18 eV.", "At a charge of +1, it has 3 O at 2.32 to 2.76 Å, where In had 3 O at 2.39 to 2.56 Å, and lies 0.3 Å off the site. At a charge of 0, with one unpaired electron and 31% of the atoms' spin on one Cd, it has 3 O at 2.44 to 2.74 Å, where In had 3 O at 2.39 to 2.56 Å. At a charge of −1, it has 3 O at 2.87 to 3.32 Å and 4 In at 3.26 to 3.41 Å, where In had 3 O at 2.39 to 2.56 Å and 1 In at 3.58 Å, and lies 0.7 Å off the site.", "At a charge of +1 and 0 a carrier has a wide orbital, which in so small a cell gains up to 0.15 eV too much by exchange with itself, so it may be bound that much less."]}, "run_times": {"this_property": ["Our DFT code, r²SCAN single point (16 atoms, 45 k-points): 10 s on 4 vCPUs (Intel Xeon).", "Our DFT code, HSE06 single point with band energies (16 atoms, 96 k-points, bands at 4 k-points): 3.0 min on 16 vCPUs (AMD EPYC).", "Our DFT code, r²SCAN single point with band energies (16 atoms, 96 k-points, bands at 4 k-points): 21 s on 4 vCPUs (AMD EPYC).", "Our DFT code, r²SCAN DFPT Γ-point phonons, permittivity and Born charges with their ground state (16 atoms, 96 k-points, further k-points of its own for the field's response): 85 s on 16 vCPUs (AMD EPYC).", "pydefect, finite-size charge corrections, 12 runs: 2 to 4 s each on 4 vCPUs, summing to 35 s.", "Our DFT code, HSE06 single point of the perfect supercell for the step to the valence-band top (48 atoms, 1 k-point): 39 s on 16 vCPUs (Intel Xeon).", "Our DFT code, HSE06 single point with band edges for the step to the valence-band top (16 atoms, 80 k-points): 73 s on 16 vCPUs (Intel Xeon).", "Its runs, timed or not, include those on the perfect crystal, and the semilocal search for the defect's structures."]}}